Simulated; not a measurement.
{"formula": "Sr5GeBi2", "space_group": "Pnma", "property": "refractive index and optical absorption", "method": {"name": "r²SCAN+rVV10 by independent particles, moved to HSE06's gap, without excitons, local fields, phonons or spin–orbit coupling", "program": "dft", "known_error": "In our tests on 54 crystals with direct gaps over 1.2 eV, it missed the refractive index measured below the gap by 3% on average, while Abbe numbers were about a quarter too high, and absorption near the edge was often only half the measured."}, "notes": ["If p, d or f levels of Bi form a band edge, spin–orbit coupling mixes them, which can shrink the spread between polarisations.", "The onsets share the error of HSE06's gap. In our tests on 56 compounds of Tl, Pb or Bi, HSE06 without spin–orbit coupling missed the measured gap by 0.5 eV on average, and was usually too wide.", "The remaining notes are on the crystal's structure and ground state.", "The ground state's band edges weren't searched for again with spin–orbit coupling, so its gap with that may be too wide. The ground state's two gaps alone don't show whether spin–orbit coupling has inverted the bands.", "Without spin–orbit coupling, the gap in r²SCAN+rVV10 of a compound of Pb, Bi or Po can be far wider than the real one, as it is in PbTe and Bi₂Te₃.", "With spin–orbit coupling a gap in r²SCAN+rVV10 is usually too narrow, unless the bands are inverted, so it needn't be nearer the real one than the gap without."], "caution": "Some of these results are doubtful; see the notes after them.", "structure": {"cell": {"a": 13.692, "b": 9.987, "c": 8.565}, "sites": [["Sr", "4c", 0.0003, 0.25, 0.0542], ["Sr", "4c", 0.1936, 0.25, 0.6524], ["Sr", "4c", 0.2859, 0.25, 0.1758], ["Sr", "8d", 0.0807, 0.5256, 0.3299], ["Ge", "4c", 0.0066, 0.25, 0.4458], ["Bi", "8d", 0.1691, 0.0053, 0.9491]], "relaxed_in": "r²SCAN+rVV10", "starting_structure": "a guess, made by putting other elements into another crystal's structure, and relaxing or resizing it with learned potentials"}, "values": {"refractive_index_at_long_wavelengths": 3.42, "electronic_permittivity": 11.7, "refractive_index_at_589_nm": 3.85, "refractive_index_at_589_nm_by_polarisation": {"along a": 3.84, "along b": 3.96, "along c": 3.79}, "birefringence_at_long_wavelengths": 0.12, "birefringence_at_589_nm": 0.163, "abbe_number": null, "onset_of_direct_absorption_at_1_per_μm_eV": 0.87, "onset_above_band_gap_eV": 0.28, "onset_of_direct_absorption_at_10_per_μm_eV": 1.4, "direct_absorption_at_589_nm_per_μm": 35, "efficiency_of_an_ideal_solar_cell_0.5_μm_thick_by_direct_absorption_percent": 16.0}, "ground_state": {"method": "r²SCAN+rVV10", "program": "dft", "energy_above_hull_meV_per_atom": 0, "magnetic_order": "none"}, "notes_on_the_results": {"notes": ["Every transition is moved up by 0.06 eV, which makes the least direct gap 0.58 eV, as in HSE06. That is also its band gap.", "The transition across r²SCAN+rVV10's least direct gap, at Γ, is allowed: its Kane energy 2|p|²/m is 1.20 eV, as a mean over polarisations (3.6 along a, 0.00 along b and 0.00 along c).", "Some polarisation reaches 1 per μm at 0.64 eV, and at 0.99 eV all of them do, a spread of 0.35 eV. By axis, it is first reached at 0.64 eV along a, 0.99 eV along b and 0.86 eV along c.", "Up to 8 eV, the mean ε₂, smoothed by 0.1 eV, has a peak of 14 at 2.5 eV.", "Light of 589 nm lies above the direct gap, so the index there is the real part of a complex one, which we haven't tested and which can change fast with the wavelength. The mean index doesn't rise from 656 nm to 486, where it is 3.98 and 3.32, so it has no Abbe number.", "Sunlight (AM1.5G) offers 63.1 mA/cm² above the band gap of 0.58 eV, of which a film 500 nm thick on a mirror, with no reflection at its front, absorbs 55.5. With only the radiative loss of a perfect absorber with that gap, a film's efficiency would be 16.0%.", "Spin–orbit coupling, which is left out, narrows the least direct gap by 0.22 eV, and may move the onsets by as much. A solar cell's efficiency could be far from this one.", "Spin–orbit coupling may invert these bands, which would make this spectrum's edge false."]}, "run_times": {"this_property": ["HSE06 single point with band energies (32 atoms, 4 k-points, bands at 6 k-points): 44 s on 32 vCPUs (Intel Xeon).", "r²SCAN+rVV10 single point with independent-particle optics (32 atoms, 36 k-points, 485 bands, k·p interpolation between the k-points): 3.3 min on 16 vCPUs (AMD EPYC).", "r²SCAN+rVV10 single point with independent-particle optics (32 atoms, 36 k-points, 1 k-point for the optics, 154 empty bands): 57 s on 16 vCPUs (AMD EPYC).", "Together these used 91 vCPU-minutes."]}}